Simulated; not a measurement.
{"formula": "BeTe", "space_group": "F-43m", "property": "relaxed structure and ground state", "method": {"name": "rVV10", "program": "VASP 6.6.1", "in_general": "The crystal is relaxed with density functional theory in VASP, a plane-wave PAW code, using rVV10, a nonlocal van der Waals functional, with spin. DFT starts from a learned potential's guess (PET-MAD or PET-OMat) where that lies near the starting structure, and from the starting structure too where the guess goes far. A few collinear magnetic orders are tried wherever a moment survives, and the relaxation keeps the starting symmetry unless such an order lowers it. All this is at 0 K, for perfectly ordered crystals, without zero-point energy, spin–orbit coupling or a Hubbard U. VASP gives the energies, forces and stresses, and our own optimiser moves the atoms and the cell, with the stress corrected for the finite cutoff.", "caveats": ["Spin–orbit coupling, which is left out, may narrow this gap. In our tests on 257 tellurides, pooled over methods from PBE and r²SCAN to hybrids and G₀W₀, it took 0.2 eV off the gap in the median, and up to 0.6."]}, "values": {"volume_Å3_per_atom": 23.13, "density_g_per_cm3": 4.9, "formation_energy_eV_per_atom": -0.315, "band_gap_eV": 2.0, "least_direct_gap_eV": 3.5, "magnetic_order": "none"}, "structure": {"cell": {"a": 5.699}, "sites": [["Be", "4a", 0, 0, 0], ["Te", "4c", 0.25, 0.25, 0.25]], "relaxed_in": "rVV10", "starting_structure": "a calculated one from the Materials Project", "before_relaxation": {"space_group": "F-43m", "cell": {"a": 5.663}, "sites": [["Be", "4a", 0, 0, 0], ["Te", "4c", 0.25, 0.25, 0.25]]}}, "notes_on_the_results": {"notes": ["Relaxed BeTe: space group F-43m, 2 atoms in the primitive cell, 23.13 Å³ per atom, 4.90 g/cm³", "Neighbours: Be has 4 Te at 2.47 Å [BeTe₄ tetrahedron]. Te has 4 Be at 2.47 Å.", "Formation energy: −0.315 eV per atom, from hcp Be (space group P6_3/mmc) and trigonal Te (space group P3_121).", "Magnetism: no moments survive from a start with parallel spins.", "Band gap (rVV10): 2.00 eV, indirect, from Γ to X. The least direct gap is 3.50 eV, at Γ. Spin–orbit coupling, which is left out, may narrow this gap. In our tests on 257 tellurides, pooled over methods from PBE and r²SCAN to hybrids and G₀W₀, it took 0.2 eV off the gap in the median, and up to 0.6."]}, "run_times": {"this_calculation": ["VASP, rVV10 single point, 2 runs (2 atoms): 9 s (5×5×5 k-mesh, spin-polarised, light settings) and 9 s (432 k-points) on 16 vCPUs (Intel Xeon).", "The learned potential PET-OMat, finite-difference Hessian to precondition DFT's relaxation (2 atoms): 15 s on 4 vCPUs (AMD EPYC).", "VASP, rVV10 relaxation (2 atoms, 5×5×5 k-mesh, 3 steps): 12 s on 16 vCPUs (AMD EPYC).", "VASP, rVV10 single point with band energies (2 atoms, 6×6×6 k-mesh, bands at 56 k-points): 11 s on 16 vCPUs (AMD EPYC).", "Together these used 12 vCPU-minutes."]}}